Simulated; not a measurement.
{"material": "A free film of antipolar orthorhombic (Pbca) Hf0.5Zr0.5O2 with (010) faces, 6 layers of cations thick, at its crystal's own lattice, with 2 × (O replaced by NH) on each face of the cell", "series": ["A free film of antipolar orthorhombic (Pbca) Hf0.5Zr0.5O2 with (010) faces, 6 layers of cations thick, at its crystal's own lattice, with both faces ended alike. What changes is the ending.", "A free film of a compound in the phase antipolar orthorhombic (Pbca) with (010) faces, 6 layers of cations thick, at its crystal's own lattice, with 2 × (O replaced by NH) on each face of the cell. What changes is the compound."], "method": "Plane-wave PAW DFT in VASP 6.6.1, with static nuclei and a 600 eV cutoff, on a neutral periodic film of Zr12Hf12O44N4H4 with 14 Å of vacuum and a dipole correction. It was cut from the crystal's r²SCAN+rVV10 structure (indexed on a cell of 10.023, 5.238 and 5.063 Å at 90.0°, 90.0° and 90.0°), with a face of 5.063 × 10.023 Å at 90.0°. Hf and Zr fill alternate planes, which cross the film. Energies are on a 2×1 k-mesh that is shifted off Γ. Levels are on a 2×2 one with Γ, which can miss a band's edge, and so are HSE06's energies, as differences from r²SCAN+rVV10's. One-shot HSE06 is HSE06's energy and levels on r²SCAN+rVV10's orbitals, without self-consistency. There is no vibrational energy, substrate or electrode. The learned potential PET-MAD, with an electrostatic term of ours, relaxed 3240 arrangements of a face on 5 cuts of the crystal, with the inside held, and then 111 whole films. It also relaxed 15 starts made from the forms that like films take at another thickness or strain, in a smaller cell or in a like compound, or from its own with Hf and Zr exchanged. This film comes from such a start. With steps from PET-MAD, r²SCAN+rVV10 relaxed 9 structures, and this is the lowest that keeps the phase. The others ended +0.04, +0.12, +0.32, +0.51, +0.53, +0.56, +0.61 and +0.62 eV from it. No larger cell was searched, and no other phase unless this film or a like one fell into it. Every atom was free, with no symmetry. The other functionals' values are single points on that structure and on its crystal's. By our own marks, a film keeps its phase if at most a twentieth of its middle layers' bonds break, as few are new, and as vectors they lie within 0.35 Å of the crystal's on average. A bond that moves by over 1.2 Å counts as broken.", "known_errors": ["We have no measured energy for this sort of ending.", "The crystals' ionisation energies in HSE06, one-shot or self-consistent, against 9 from photoemission on oxides and GaN: 7% off on average (our mark is 10%), and 3 are too large in size; the changes between them are 71% off (mark 50%), and 24 of 27 go the right way. This missed our marks.", "A search with twice the effort, from another seed, found a lower form, by over 0.02 J/m², in 3 of 34 films with an ending or moved ions that keep their phase. The largest gain was 0.09 J/m², or 8% of their mean surface energy.", "The records give the forms so found, but a film with no such start may have missed as much.", "With hydrogen on the faces, the levels depend on which of several nearly tied arrangements is lowest. In 33 of our first 94 watered films with several forms, those within 0.1 eV of each other differed by over 0.5 eV in the vacuum's step, and by up to 1.9 eV, or 30% of an ionisation energy.", "In PBEsol, Quantum ESPRESSO's energies for each area differ from VASP's by 1.1% on average, in 82 of our bare films.", "On average over the 306 of our bare Hf0.5Zr0.5O2 films that had both, one-shot HSE06 differs from self-consistent HSE06 by 0.2% in the energy for each area, +0.05 eV (+0.6%) in the ionisation energy and +0.13 eV (+2.4%) in the gap."], "doubts": ["Some of these results are doubtful; see the notes after them."], "thickness_at_the_crystal's_density_nm": 1.57, "r²SCAN+rVV10_phase": "Of the 84 bonds that its middle has as cut, it has broken 0, and it has made 0 new. As vectors they lie 0.07 Å from the crystal's. The coordination there is 6.8. So it keeps its phase.", "energies": {"about": "The film's energy over that of its crystal and the gases, for the area of its two faces, so it's their mean. The cell takes up 4 NH3 and gives off 4 H2O, as free molecules at 0 K.", "surface_energy_J_per_m2": {"r²SCAN+rVV10": 2.644, "r²SCAN": 2.402, "PBEsol": 2.165, "LDA": 2.375, "one-shot HSE06": 2.159, "spread_as_percent_of_the_main_value": 18}, "the_compound's_usual_phase": "monoclinic (P2₁/c)", "the_film's_energy_over_that_phase's_crystal_and_the_gases_meV_per_cation": {"r²SCAN+rVV10": 719.5, "r²SCAN": 674.9, "PBEsol": 612.4, "LDA": 653.6, "one-shot HSE06": 624.6}, "its_own_crystal's_part_of_that_meV_per_cation": {"r²SCAN+rVV10": 21.6, "r²SCAN": 40.9, "PBEsol": 40.9, "LDA": 26.8, "one-shot HSE06": 54.8}, "coverage": "3.94 × (O replaced by NH) per nm²", "energy_of_the_change_from_the_bare_film_eV": {"for": "each (O replaced by NH)", "r²SCAN+rVV10": 0.877, "r²SCAN": 0.913, "PBEsol": 0.74, "LDA": 0.701, "one-shot HSE06": 0.791, "methods_agree_on_the_sign": "yes"}}, "r²SCAN+rVV10_stress": {"about": "The film's stress beyond its crystal's, as the mean of its two faces. It's positive where a face would shrink, and x is along the cell's first axis.", "surface_stress_N_per_m": {"xx": -3.31, "yy": -4.7, "xy": 0.14}}, "levels_eV": {"the_top's_vacuum_over_the_bottom's": {"r²SCAN+rVV10": -0.15, "r²SCAN": -0.15, "PBEsol": -0.13, "LDA": -0.14}, "about_the_edges": "Against the vacuum beside each face. The film's own edges are its last filled and first empty levels, wherever in the film they lie. The crystal's edges are those of the bulk, placed by the mean potential at the middle layers' cations, so they leave out surface states and confinement.", "the_film's_own_edges": {"r²SCAN+rVV10": {"top": {"ionisation_energy": 6.84, "electron_affinity": 3.23}, "bottom": {"ionisation_energy": 6.99, "electron_affinity": 3.38}, "gap": 3.61}, "one-shot HSE06": {"top": {"ionisation_energy": 7.45, "electron_affinity": 2.76}, "bottom": {"ionisation_energy": 7.61, "electron_affinity": 2.91}, "gap": 4.69}}, "the_crystal's_edges": {"r²SCAN+rVV10": {"top": {"ionisation_energy": 7.73, "electron_affinity": 3.25}, "bottom": {"ionisation_energy": 7.88, "electron_affinity": 3.41}, "gap": 4.48}, "one-shot HSE06": {"top": {"ionisation_energy": 8.49, "electron_affinity": 2.78}, "bottom": {"ionisation_energy": 8.64, "electron_affinity": 2.94}, "gap": 5.7}}, "change_in_the_crystal's_ionisation_energy_from_the_bare_film_as_the_faces'_mean": {"r²SCAN+rVV10": -0.85, "one-shot HSE06": -0.85, "methods_agree_on_the_sign": "yes"}}, "r²SCAN+rVV10_structure": {"about": "Coordinations are Hoppe's effective ones, with their weighted bond lengths. An anion's charge is Bader's, with its hydrogens'. A face's anions are those down to 1.2 Å under its outer layer of cations.", "space_group_within_0.05_A": "P1", "its_cut_leaves_two_like_faces": true, "the_crystal": {"coordination": 6.9, "bond_A": 2.141, "bader_charge_e": 2.67, "anions": ["8 O on 3 cations at 2.11 Å, -1.33 e", "8 O on 4 cations at 2.18 Å, -1.34 e"]}, "layers_of_cations_from_the_top": {"coordination": [5.5, 6.5, 6.8, 6.8, 6.5, 5.4], "bond_A": [2.08, 2.13, 2.139, 2.139, 2.133, 2.077], "bader_charge_e": [2.56, 2.63, 2.67, 2.67, 2.63, 2.56]}, "spacings_between_them_A": [2.466, 2.624, 2.63, 2.623, 2.474], "their_changes_from_the_crystal's_percent": [-5.9, 0.2, 0.4, 0.2, -5.6], "each_face's_anions_and_any_foreign_ones_inside": {"top": ["1 NH2 on 2 cations at 2.25 Å, -0.60 e", "3 O on 2 cations at 1.98 Å, -1.25 e", "2 O on 3 cations at 2.09 Å, -1.32 e", "2 O on 4 cations at 2.25 Å, -1.37 e"], "bottom": ["1 NH2 on 2 cations at 2.25 Å, -0.60 e", "3 O on 2 cations at 1.98 Å, -1.25 e", "2 O on 3 cations at 2.09 Å, -1.32 e", "2 O on 4 cations at 2.25 Å, -1.37 e"], "inside": ["2 N on 4 cations at 2.07 Å, -1.64 e"]}, "cell_A": [[5.063, 0.0, 0.0], [0.0, 10.023, 0.0], [0.0, 0.0, 31.4]], "fractional_positions": {"H": "0.0069 0.4767 0.7772; 0.1957 0.5913 0.7546; 0.6793 0.5936 0.2443; 0.4815 0.4811 0.2228", "N": "0.0580 0.5183 0.7489; 0.9629 0.4932 0.6617; 0.4693 0.4930 0.3388; 0.5386 0.5228 0.2508", "O": "0.5200 0.9973 0.7416; 0.4976 0.7196 0.7398; 0.9424 0.2519 0.7397; 0.0558 0.7331 0.6861; 0.4317 0.2250 0.6848; 0.0413 0.9937 0.6765; 0.4665 0.4936 0.6752; 0.5383 0.9948 0.6595; 0.5580 0.7448 0.6555; 0.9351 0.2358 0.6530; 0.3730 0.2939 0.6032; 0.1214 0.7946 0.6032; 0.4923 0.5337 0.5845; 0.0045 0.0327 0.5841; 0.5016 0.0279 0.5831; 0.9973 0.5302 0.5829; 0.6227 0.7941 0.5643; 0.8758 0.2957 0.5637; 0.3690 0.2187 0.5202; 0.1269 0.7196 0.5198; 0.9956 0.9839 0.5037; 0.5000 0.4834 0.5037; 0.4922 0.9827 0.4974; 0.0035 0.4826 0.4974; 0.6248 0.7164 0.4796; 0.8710 0.2159 0.4792; 0.3719 0.2931 0.4358; 0.1266 0.7916 0.4351; 0.4938 0.5297 0.4179; 0.0039 0.0279 0.4177; 0.4994 0.0319 0.4173; 0.9963 0.5328 0.4168; 0.6205 0.7977 0.3961; 0.8746 0.2971 0.3959; 0.4214 0.2362 0.3478; 0.0699 0.7455 0.3447; 0.0329 0.9949 0.3411; 0.9759 0.4920 0.3257; 0.5302 0.9935 0.3248; 0.9231 0.2222 0.3145; 0.5608 0.7319 0.3133; 0.4344 0.2506 0.2609; 0.0029 0.7176 0.2602; 0.0284 0.9987 0.2584", "Zr": "0.7468 0.1159 0.7081; 0.7538 0.6174 0.7062; 0.7379 0.3918 0.6194; 0.7657 0.8884 0.6177; 0.7432 0.1245 0.5362; 0.7529 0.6208 0.5362; 0.7526 0.8910 0.4527; 0.7449 0.3918 0.4520; 0.7526 0.1209 0.3686; 0.7370 0.6185 0.3669; 0.6554 0.3638 0.2986; 0.8549 0.8652 0.2959", "Hf": "0.3517 0.8653 0.7024; 0.1576 0.3635 0.7004; 0.2341 0.6179 0.6335; 0.2578 0.1204 0.6322; 0.2445 0.3929 0.5485; 0.2535 0.8927 0.5477; 0.2428 0.1230 0.4645; 0.2530 0.6204 0.4644; 0.2641 0.8904 0.3826; 0.2387 0.3936 0.3815; 0.2555 0.6182 0.2957; 0.2434 0.1167 0.2942"}}, "notes_on_the_results": {"doubts": ["The bare film that its change counts from is only metastable, 0.06 J/m² over one that has left the phase, in r²SCAN+rVV10."]}, "run_times": ["a crystal's r²SCAN+rVV10 relaxation in VASP, with steps from PET-MAD, 2 runs (12 to 24 atoms): 255 to 776 s each on 16 vCPUs (AMD EPYC).", "a search of the faces with the learned potential PET-MAD, 13 runs (72 to 76 atoms): 245 to 1,119 s each on 16 vCPUs (AMD EPYC, Intel Xeon).", "a film's r²SCAN+rVV10 relaxation in VASP, with steps from PET-MAD, 13 runs (72 to 76 atoms): 676 to 2,126 s each on 16 vCPUs (AMD EPYC, Intel Xeon).", "relaxations with the learned potential PET-MAD, 7 runs (72 to 76 atoms): 35 to 66 s each on 8 vCPUs (AMD EPYC, Intel Xeon).", "a film's single points in VASP, in r²SCAN+rVV10, r²SCAN, PBEsol and the LDA, with Bader's charges by critic2, 2 runs (72 to 76 atoms): 1,396 to 1,716 s each on 16 vCPUs (Intel Xeon).", "a film's one-shot HSE06 single point in VASP, after one in r²SCAN+rVV10, 2 runs (72 to 76 atoms): 925 to 1,587 s each on 32 vCPUs (AMD EPYC).", "a crystal's single points in VASP, in r²SCAN+rVV10, r²SCAN, PBEsol and the LDA, with Bader's charges by critic2 (24 atoms): 326 s on 8 vCPUs (Intel Xeon).", "a crystal's one-shot HSE06 single point in VASP, after one in r²SCAN+rVV10, 2 runs (24 atoms): 231 to 281 s each on 16 vCPUs (Intel Xeon).", "a crystal's single points in VASP, in r²SCAN+rVV10, r²SCAN, PBEsol and the LDA, with Bader's charges by critic2, 2 runs (12 to 24 atoms): 322 to 505 s each on 16 vCPUs (AMD EPYC).", "a crystal's one-shot HSE06 single point in VASP, after one in r²SCAN+rVV10 (12 atoms): 210 s on 8 vCPUs (AMD EPYC).", "a molecule's r²SCAN+rVV10 relaxation in VASP, and its single points in the other functionals, 2 runs (3 to 4 atoms): 344 to 457 s each on 16 vCPUs (AMD EPYC, Intel Xeon)."]}